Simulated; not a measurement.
{"formula": "CaSiTeO6", "space_group": "P312", "property": "piezoelectric response", "method": {"name": "r²SCAN, from the Berry phases and stresses of strained cells, the Born charges and the vibrations at Γ, at 0 K", "program": "dft", "known_error": "In our tests of r²SCAN on three crystals like wurtzite, d₃₃ was 2 to 20% from the measured one, and a soft crystal's coefficients, or those whose electrons' and atoms' parts largely cancel, can be much further off."}, "notes": ["The coefficients are the independent ones of one domain, in Voigt's notation, with x along a and y in the plane of a and b. e is for a held strain, and d for a free crystal. Both change sign in the inverted crystal.", "The values leave out spin–orbit coupling.", "The remaining notes are on the crystal's structure and ground state.", "The gap in r²SCAN is typically 20 to 30% too narrow, by our tests."], "structure": {"cell": {"a": 4.921, "c": 5.077}, "sites": [["Ca", "1a", 0, 0, 0], ["Si", "1d", "1/3", "2/3", 0.5], ["Te", "1f", "2/3", "1/3", 0.5], ["O", "6l", 0.019, 0.3848, 0.7034]], "relaxed_in": "r²SCAN", "starting_structure": "a calculated one, made by putting other elements into a structure from the Materials Project or the Crystallography Open Database and relaxing it with the learned potential PET-OMat"}, "values": {"largest_longitudinal_e_C_per_m2": 0.2, "largest_longitudinal_d_pC_per_N": 1.3, "largest_shear_d_pC_per_N": 3.9, "size_of_hydrostatic_d_pC_per_N": 0.0, "largest_longitudinal_g_mV_m_per_N": 15.3, "largest_thickness_coupling_k2_percent": 0.1, "largest_shear_thickness_coupling_k2_percent": 0.7, "largest_clamped_film_e31f_C_per_m2": 0.34, "largest_harvesting_figure_GPa": 1.3, "e_C_per_m2": {"e14": -0.13, "e22": -0.2}, "d_pC_per_N": {"d14": -3.4, "d22": -1.3}, "elastic_constants_GPa": {"C11": 322, "C12": 127, "C13": 58.9, "C33": 147, "C44": 52.7, "C15": -19.2}}, "ground_state": {"method": "r²SCAN", "program": "dft", "energy_above_hull_meV_per_atom": 10, "magnetic_order": "none"}, "notes_on_the_results": {"notes": ["The longitudinal e is largest in size along the lattice's [1 −1 0], at −0.20 C/m². Of that, +0.06 comes from the electrons with the atoms held, and −0.26 from the atoms' shifts, to which the vibration at 358 cm⁻¹ (80% O and 20% Te, by kinetic energy) gives −0.30.", "A plate's most nearly longitudinal thickness vibration has a coupling k² of up to 0.1%, with the plate's normal along the lattice's [1 −1 0]. Along it, the static permittivity with the cell held is 9.8, and the stiffness against stretching is 322 GPa. A shear thickness vibration's k² is up to 0.7%, with the normal along (x, y, z) = (−0.86, 0.00, 0.52). Its motion is along (x, y, z) = (0.00, 1.00, 0.00), with an e of 0.20 C/m² in size and a stiffness at zero field of 68.7 GPa. The static permittivity along that normal is 9.1.", "In a film that its substrate holds in the plane, the transverse coefficient e₃₁,f, which is the charge on its faces for a stretch in the plane, is up to 0.34 C/m² in size, with the film's normal along the lattice's [1 −1 0]. With that normal, e₃₁,f is +0.34 C/m² for a stretch along (x, y, z) = (0.45, 0.79, −0.42), against −0.03 for one across that. Of the +0.34, 0.00 comes from the electrons with the atoms held, and +0.34 from the atoms' shifts, to which the vibration at 475 cm⁻¹ (84% O and 12% Te, by kinetic energy) gives +0.44. The harvesting figure e₃₁,f²/ε is up to 1.3 GPa, with the normal along the lattice's [1 −1 0], where the film's relative permittivity is 9.8.", "In size, the largest longitudinal d is 1.3 pC/N, along the lattice's [1 −1 0]. The largest voltage coefficient g of a plate with electrodes on its faces, which is d over the free crystal's permittivity, both along its normal, is 15.3 mV m/N, along the lattice's [1 −1 0]. The largest shear coefficient of any cut is 3.9 pC/N in size, with the field along (x, y, z) = (0.95, 0.00, 0.33), and the shear in the plane normal to the field. The crystal isn't polar, so an equal pressure on all sides gives no polarisation."]}, "run_times": {"this_property": ["r²SCAN DFPT Γ-point phonons, permittivity and Born charges with their ground state (9 atoms, 96 k-points, further k-points of its own for the field's response): 16 s on 16 vCPUs (AMD EPYC).", "r²SCAN single point with Berry-phase polarisation, 5 runs (9 atoms, 5×5×5 k-mesh): 7 to 10 s each on 4 vCPUs (AMD EPYC), summing to 43 s.", "Together these used 7.1 vCPU-minutes."]}}